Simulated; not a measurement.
{"formula": "Cr2N", "space_group": "P-31m", "property": "relaxed structure and ground state", "method": {"name": "PBE", "program": "dft", "in_general": "The crystal is relaxed with density functional theory in a plane-wave PAW code, using PBE, a GGA functional, with spin. DFT starts from a learned potential's guess (PET-MAD or PET-OMat) where that lies near the starting structure, and from the starting structure too where the guess goes far. A few collinear magnetic orders are tried wherever a moment survives, and the relaxation keeps the starting symmetry unless such an order lowers it. All this is at 0 K, for perfectly ordered crystals, without zero-point energy, spin–orbit coupling, a Hubbard U or long-range dispersion forces."}, "structure": {"cell": {"a": 4.774, "c": 4.462}, "sites": [["Cr", "6k", 0.3308, 0, 0.2488], ["N", "1a", 0, 0, 0], ["N", "2d", "1/3", "2/3", 0.5]], "relaxed_in": "PBE", "starting_structure": "a measured one from the Crystallography Open Database", "before_relaxation": {"space_group": "P-31m", "cell": {"a": 4.811, "c": 4.477}, "sites": [["Cr", "6k", 0.333, 0, 0.2491], ["N", "1a", 0, 0, 0], ["N", "2d", "1/3", "2/3", 0.5]]}}, "values": {"volume_Å3_per_atom": 9.78, "density_g_per_cm3": 6.68, "formation_energy_eV_per_atom": -0.39, "band_gap_eV": 0.0, "magnetic_order": "antiferromagnetic", "net_spin_moment_μB_per_formula_unit": 0.0, "largest_atomic_spin_moment_μB": 0.91}, "measured": ["Measured at an unlisted temperature: a = 4.811 Å and c = 4.477 Å (Cabana et al., Inorganic Chemistry, 2004; COD 4311894). The relaxed volume is 1.9% smaller. In the measured cell, the relaxed fractional coordinates put every atom within 0.02 Å of its measured place."], "notes_on_the_results": {"notes": ["Relaxed Cr₂N: space group P-31m, 9 atoms in the primitive cell, 9.78 Å³ per atom, 6.68 g/cm³", "Neighbours: Cr has 3 N (1 at 1.93 and 2 at 1.95 Å) and 12 Cr at 2.72 to 2.77 Å. N1 has 6 Cr at 1.93 Å [NCr₆ octahedron]. N2 has 6 Cr at 1.95 Å [NCr₆ octahedron].", "Formation energy: −0.390 eV per atom, from antiferromagnetic bcc Cr (space group Im-3m) and N₂ molecules.", "Magnetism: antiferromagnetic, with no net moment. Spins are opposed in 2/3 of the Cr–Cr pairs at 2.74 Å and in 2/3 at 2.77 Å. The spins form alternating (100) layers, 1.4 Å apart. The pairs that N bridges at over 140° are Cr–N–Cr at 3.86 Å (180°) and 3.90 Å (179°), all parallel. The moments within atomic spheres, whose radii are about 0.4 of each atom's shortest bond and so grow with it, are Cr ±0.91 and ±0.83; N1 ±0.04; N2 ±0.03 μB. DFT often gives a metal weak moments that the real one lacks, so these may not be real.", "This is the lowest state found from 20 collinear starts. On the structure relaxed from parallel spins, rougher runs with fewer k-points give the states these energies in meV per Cr, by the share of Cr–Cr pairs that are opposed: this order (2/3 at 2.67 Å, 2/3 at 2.73 Å, none at 3.83 Å and none at 3.88 Å), −2.7; 2/3 at 2.67 Å, 4/9 at 2.73 Å, none at 3.83 Å and 2/3 at 3.88 Å (0.3 μB on Cr), −0.5; all at 2.67 Å, half at 2.73 Å, none at 3.83 Å and all at 3.88 Å (0.3 μB on only 2/3 of the Cr), −0.5; 2/3 at 2.67 Å, 4/9 at 2.73 Å, all at 3.83 Å and none at 3.88 Å (0.3 μB on Cr), −0.3; no moments, 0. With each relaxed and with the full k-points, this state lies 5.8 meV per Cr below the state without moments.", "This order strains the crystal by up to 0.6% and shifts atoms by up to 0.03 Å, which is averaged out in the structure above.", "Band gap (PBE): none, so it is a metal. The density of states at the Fermi level, averaged over about 0.1 eV, is 0.91 per eV per atom."]}, "run_times": {"this_calculation": ["PBE single point, 16 runs: from 7 s (9 atoms, 8×8×8 k-mesh, light settings) to 53 s (9 atoms, 392 k-points, spin-polarised, light settings) on 4 vCPUs, summing to 7.3 min.", "PBE single point, 6 runs (spin-polarised): from 9 s to 36 s (both of those: 18 atoms, 256 k-points, light settings) on 16 vCPUs, summing to 2.1 min.", "PBE relaxation, 8 runs (spin-polarised): from 9 s (18 atoms, 256 k-points, 8 steps) to 46 s (18 atoms, 224 k-points, 12 steps) on 16 vCPUs, summing to 2.6 min.", "PBE single point, 2 runs (spin-polarised): 17 s (18 atoms, 256 k-points, light settings) and 45 s (9 atoms, 5×5×5 k-mesh) on 16 vCPUs (AMD EPYC).", "PBE single point, 2 runs (9 atoms, spin-polarised): 39 s (5×5×5 k-mesh) and 98 s (8×8×8 k-mesh, light settings) on 4 vCPUs.", "PBE single point with band energies (18 atoms, 600 k-points, bands at 386 k-points, spin-polarised): 64 s on 16 vCPUs (Intel Xeon).", "Together these used 2.5 vCPU-hours."]}}